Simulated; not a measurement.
{"title": "AsH₂C(CH₃)₃(g) → AsHC(CH₃)₃* + H*, at the two atoms of one dimer (bare Ge and bare Ge) on otherwise H-covered Si(001)-2×1", "sort": "dissociative adsorption", "process": "epitaxy on Si from the vapour, or its doping, pretreatment or contamination", "equation": "AsH₂C(CH₃)₃(g) → AsHC(CH₃)₃* + H*", "surface": "H-covered Si(001)-2×1: rows of dimers, eight to a cell. Each dangling bond bears H, except at the reacting site. The site is the two atoms of one dimer (Ge and Ge), which are bare. What it costs to uncover a site isn't counted. In the equation, * marks a group on the surface.", "molecules": ["tert-butylarsine"], "series": [{"series": "dissociative adsorption, as the reaction changes (crystal: Si; face: (001)-2×1; cover of the other sites: H; at the two atoms of one dimer (bare Ge and bare Ge))", "what_changes": "the reaction", "here": "AsH₂C(CH₃)₃(g) → AsHC(CH₃)₃* + H*"}, {"series": "dissociative adsorption, as the site's atoms change (reaction: AsH₂C(CH₃)₃(g) → AsHC(CH₃)₃* + H*; crystal: Si; face: (001)-2×1; cover of the other sites: H; site: the two atoms of one dimer)", "what_changes": "the site's atoms", "here": "at the two atoms of one dimer (bare Ge and bare Ge)"}, {"series": "dissociative adsorption, as the cover of the other sites changes (reaction: AsH₂C(CH₃)₃(g) → AsHC(CH₃)₃* + H*; crystal: Si; face: (001)-2×1; at the two atoms of one dimer (bare Ge and bare Ge))", "what_changes": "the cover of the other sites", "here": "H"}], "method": {"slab": "The slab has 7 atomic layers, and was built at the bulk's r²SCAN+rVV10 lattice constants. Its lowest two layers are held, as is the underside's ending of H. The top's reconstruction and cover were chosen, and weren't tested against others. For this record DFT relaxed all but the 64 held atoms of the slab's 158 (Ge₂Si₁₁₀H₄₆), in a periodic cell of 15.37 by 15.37 Å at 90° (2.36 nm²) that is 27.5 Å high.", "dft": "Plane-wave PAW DFT in our DFT code, with a cutoff of 510 eV (around which the plane waves fade out), the single k-point (0.25, 0.25), Gaussian smearing of 0.02 eV and a dipole correction. Each gas is one molecule in a box, at the same cutoff. Structures were converged on r²SCAN+rVV10's own forces, to 0.03 eV/Å unless a doubt says otherwise, by our optimiser, in which a learned potential only chooses the next point. Each energy is then a single point with a search for lower electronic states, magnetic ones included. The values in HSE06-D3(BJ), rev-vdW-DF2, RPBE and ωB97M-V are such single points on r²SCAN+rVV10's structures, and not those methods' own minima or saddles. RPBE has no dispersion term, so can put a state that dispersion binds, as it does a large adsorbed molecule, far too high.", "search": "Paths were searched with the potential PET-MAD (PET-MAD-S 1.6, learned from r²SCAN without spin), with D3(BJ) added. From 2 choices of reacting atoms it relaxed 112 poses with the bonds half made, tried to climb from 16 of them to saddles, and drove the bonds from 10 other starts, and found 21 paths, repeats included. 3 of the lowest paths were then tried in DFT. The record gives one that runs downhill from the gas if there is one, and otherwise the lowest, preferring those without side reactions. Each saddle has a negative curvature in DFT, and was followed down on both sides. A lower path, or another reaction altogether, may exist. Any barrier between the gas and the path's start wasn't searched for in DFT.", "zero_point_terms": "They are harmonic, from the vibrations of 10 atoms at and around the reacting bonds, with all the others held. Each is for r²SCAN+rVV10's own states, and needn't suit a method whose value is between others. None is given for a value whose free molecule isn't wholly among those atoms.", "warnings": "The optimiser's points go through the program's interface for dynamics, which can warn of a trajectory's energy whenever the search jumps to an unrelated structure. A real change of electronic state at a given structure shows against its single point, and is then listed as a doubt."}, "known_errors": ["This sort of step missed our check against measurements. Against 3 measured activation energies of hydrides' and HCl's sticking on Si(001) and Ge(001), with zero-point terms added and the lowest of our mechanisms for each, r²SCAN+rVV10 was off by 0.33 eV on average (98% of their mean size), and too low in each. On the same structures the error was 0.26 eV (77%) in HSE06-D3(BJ), 0.21 eV (62%) in rev-vdW-DF2, 0.19 eV (57%) in RPBE. An apparent activation energy of sticking is only a rough measure of the saddle's energy from the gas.", "In 94 random steps of this kind, a second search with two to four times the tries found a path more than 0.1 eV lower, or one with no barrier, in 6, where barriers averaged 1.0 eV. Six slower ones hadn't ended, and neither search can find a mechanism that wasn't among its routes.", "On our structures, mostly of non-metals, VASP's single points repeated 133 of r²SCAN+rVV10's barriers to 0.008 eV on average (1% of their mean size), and 159 reaction energies to 0.012 eV (1%). A finer k-mesh moved such values by under 0.01 eV on average (under 1%), and by 0.17 eV at most.", "Energies are electronic ones, extrapolated to no smearing, with no zero-point, thermal or entropy terms and no spin–orbit coupling. They hold for this slab and coverage, and the slab's size wasn't varied for this case."], "reacting_bonds": {"site_and_mechanism": "AsHC(CH₃)₃ goes to a surface Ge atom and H to the other", "bonds_to_form": ["As159–Ge11", "H173–Ge12"], "bonds_to_break": ["As159–H173"]}, "outcome": "One saddle was found on the path.", "values": [{"quantity": "barrier", "definition": "The energy of the saddle less that of the adsorbed complex. The path itself starts 0.05 eV above the latter, and no barrier between those two was calculated.", "eV": {"r²SCAN+rVV10": 0.61, "HSE06-D3(BJ)": 0.71, "rev-vdW-DF2": 0.63, "RPBE": 0.59, "ωB97M-V": 0.95}, "agreement": "The slab's 4 methods with dispersion span 0.34 eV, or 56% of r²SCAN+rVV10's value.", "zero_point_term_to_add_eV": {"r²SCAN+rVV10": -0.08}}, {"quantity": "saddle's energy from the gas", "definition": "The energy of the saddle less that of the reactants apart. It's negative where the saddle lies below the gas's level.", "eV": {"r²SCAN+rVV10": -0.63, "HSE06-D3(BJ)": -0.76, "rev-vdW-DF2": -0.46, "RPBE": 0.3, "ωB97M-V": -0.39}, "agreement": "The slab's 4 methods with dispersion agree on the sign, and span 0.37 eV, or 59% of r²SCAN+rVV10's value. RPBE, without dispersion, has the opposite sign to r²SCAN+rVV10."}, {"quantity": "reverse barrier", "definition": "The energy of the saddle less that of the path's end.", "eV": {"r²SCAN+rVV10": 1.52, "HSE06-D3(BJ)": 1.53, "rev-vdW-DF2": 1.37, "RPBE": 1.24, "ωB97M-V": 1.92}, "agreement": "The slab's 4 methods with dispersion span 0.55 eV, or 36% of r²SCAN+rVV10's value.", "zero_point_term_to_add_eV": {"r²SCAN+rVV10": -0.06}}, {"quantity": "adsorption energy", "definition": "The energy of the adsorbed complex less that of the reactants apart. It's negative where the gas binds. In that state Ge11–As159 formed already, though none of the step's bonds has parted. Only places near the reacting sites were searched.", "eV": {"r²SCAN+rVV10": -1.24, "HSE06-D3(BJ)": -1.47, "rev-vdW-DF2": -1.09, "RPBE": -0.29, "ωB97M-V": -1.34}, "agreement": "The slab's 4 methods with dispersion agree on the sign, and span 0.38 eV, or 31% of r²SCAN+rVV10's value. RPBE, without dispersion, has the same sign as r²SCAN+rVV10."}, {"quantity": "reaction energy", "definition": "The energy of the path's end less that of the reactants apart. It's negative where the step releases energy. The product is the minimum in which this path ends, and may not be the lowest.", "eV": {"r²SCAN+rVV10": -2.15, "HSE06-D3(BJ)": -2.29, "rev-vdW-DF2": -1.83, "RPBE": -0.95, "ωB97M-V": -2.31}, "agreement": "The slab's 4 methods with dispersion agree on the sign, and span 0.48 eV, or 22% of r²SCAN+rVV10's value. RPBE, without dispersion, has the same sign as r²SCAN+rVV10."}], "rate_constants": {"about": "log₁₀ of rates in s⁻¹ over one saddle at one site, by harmonic transition-state theory. Each takes its method's energies, and r²SCAN+rVV10's quantum vibrations of the atoms that the zero-point terms cover, with those under 50 cm⁻¹ raised to that. The spread is that of the methods with dispersion. It isn't the whole error, since tunnelling, other paths, anharmonic motion and the other atoms' entropy are left out. None is given where a barrier is too low for the theory, or from a molecule that the method binds by under 3kT. They haven't been checked against measurements, and aren't rates of growth or etching.", "tables": [{"of": "From the adsorbed complex over the saddle. The molecule can desorb instead, so this doesn't rank gases by how readily they react.", "rates": [{"celsius": 400, "log10_per_second": {"r²SCAN+rVV10": 8.6, "HSE06-D3(BJ)": 7.9, "rev-vdW-DF2": 8.5, "RPBE": 8.8, "ωB97M-V": 6.1}, "spread_in_decades": 2.5}, {"celsius": 600, "log10_per_second": {"r²SCAN+rVV10": 9.6, "HSE06-D3(BJ)": 9.0, "rev-vdW-DF2": 9.5, "RPBE": 9.7, "ωB97M-V": 7.6}, "spread_in_decades": 2.0}, {"celsius": 800, "log10_per_second": {"r²SCAN+rVV10": 10.2, "HSE06-D3(BJ)": 9.7, "rev-vdW-DF2": 10.1, "RPBE": null, "ωB97M-V": 8.6}, "spread_in_decades": 1.6}, {"celsius": 1000, "log10_per_second": {"r²SCAN+rVV10": 10.6, "HSE06-D3(BJ)": 10.2, "rev-vdW-DF2": 10.5, "RPBE": null, "ωB97M-V": 9.3}, "spread_in_decades": 1.3}]}, {"of": "Backwards from the path's end over the saddle.", "rates": [{"celsius": 400, "log10_per_second": {"r²SCAN+rVV10": 2.0, "HSE06-D3(BJ)": 2.0, "rev-vdW-DF2": 3.2, "RPBE": 4.1, "ωB97M-V": -1.0}, "spread_in_decades": 4.2}, {"celsius": 600, "log10_per_second": {"r²SCAN+rVV10": 4.6, "HSE06-D3(BJ)": 4.5, "rev-vdW-DF2": 5.5, "RPBE": 6.2, "ωB97M-V": 2.3}, "spread_in_decades": 3.2}, {"celsius": 800, "log10_per_second": {"r²SCAN+rVV10": 6.2, "HSE06-D3(BJ)": 6.2, "rev-vdW-DF2": 6.9, "RPBE": 7.5, "ωB97M-V": 4.3}, "spread_in_decades": 2.6}, {"celsius": 1000, "log10_per_second": {"r²SCAN+rVV10": 7.3, "HSE06-D3(BJ)": 7.3, "rev-vdW-DF2": 7.9, "RPBE": 8.4, "ωB97M-V": 5.7}, "spread_in_decades": 2.2}]}]}, "states": {"about": "All of these are r²SCAN+rVV10's, unless a key names another method. An atom's number is its place in the cell, and a bonded neighbour is any atom within about 1.3 times the sum of the covalent radii, which at a saddle can be a mere contact. Energies count from the surface before the step, with any arriving gas far away. An imaginary wavenumber is from DFT's curvature along a direction that the optimiser's model gave, so its size is a lower limit. Stiff vibrations are the harmonic ones above 1300 cm⁻¹, of the atoms around the reacting bonds alone. Bader's charges are left out where their basins were doubtful, and on a slab with covalent bonds between like atoms, where their signs can mislead. Löwdin's are on another scale, and are too positive by the electrons that their orbitals miss, as their mean shows. A slab's gap and edges are those of the whole thin slab at its k-points, surface states and underside included, so they aren't the material's own. Those points omit Γ, so they can overstate even the slab's gap, and serve only to compare states. Where a molecule has no bound empty level, its LUMO is a state of its box. The dipole is the whole cell's, and is positive where its positive end is on top.", "in_order": [{"state": "the surface before the step", "is": "a minimum", "bonded_neighbours_Å": {"Ge11": "Si23 2.38, Si27 2.38, Ge12 2.48", "Ge12": "Si24 2.47, Si28 2.47, Ge11 2.48"}, "loewdin_charges_e": {"Ge11": 0.19, "Ge12": -0.16, "mean of all atoms": 0.04}, "gap_eV": {"r²SCAN+rVV10": 1.22, "HSE06-D3(BJ)": 1.64}, "band_edges_from_the_vacuum_eV": {"r²SCAN+rVV10": {"highest_filled": -5.28, "lowest_empty": -4.06}, "HSE06-D3(BJ)": {"highest_filled": -5.48, "lowest_empty": -3.83}}, "dipole_e_Å": 0.16}, {"state": "the arriving gas", "is": "a molecule of AsC₄H₁₁", "lengths_Å": {"As159–H173": 1.52}, "stiff_vibrations_per_cm": [2159, 2173], "bonded_neighbours_Å": {"As159": "H174 1.52, H173 1.52, C160 2.01", "H173": "As159 1.52"}, "loewdin_charges_e": {"As159": 0.2, "H173": 0.0, "mean of all atoms": 0.03}, "homo_lumo_gap_eV": {"r²SCAN+rVV10": 5.76, "HSE06-D3(BJ)": 5.99}}, {"state": "the adsorbed complex", "is": "a minimum off the path, the lowest that was found with the gas whole, which may lie at another site", "energy_eV": -1.24, "lengths_Å": {"As159–H173": 1.51, "As159–Ge11": 2.5, "As159–Si27": 3.67}, "stiff_vibrations_per_cm": [2210, 2245], "bonded_neighbours_Å": {"Ge11": "Si23 2.40, Si27 2.40, As159 2.50, Ge12 2.56", "Si27": "Si43 2.34, Si15 2.35, Si42 2.37, Ge11 2.40", "As159": "H174 1.50, H173 1.51, C160 1.98, Ge11 2.50", "H173": "As159 1.51"}, "loewdin_charges_e": {"Ge11": 0.01, "Si27": 0.02, "As159": 0.53, "H173": 0.03, "mean of all atoms": 0.04}, "gap_eV": {"r²SCAN+rVV10": 1.78, "HSE06-D3(BJ)": 2.19}, "dipole_e_Å": 0.96}, {"state": "the path's start", "is": "a minimum", "energy_eV": -1.2, "lengths_Å": {"As159–Ge11": 2.49, "H173–Ge12": 3.59, "As159–H173": 1.5}}, {"state": "the saddle", "is": "a saddle", "energy_eV": -0.63, "lengths_Å": {"As159–Ge11": 2.44, "H173–Ge12": 2.15, "As159–H173": 1.65}, "angles_deg": {"H173–As159–Ge11": 85, "As159–H173–Ge12": 116}, "imaginary_wavenumber_per_cm": 682, "stiff_vibrations_per_cm": [1441, 2215], "bonded_neighbours_Å": {"Ge11": "Si27 2.37, Si23 2.38, As159 2.44, Ge12 2.53", "Ge12": "Si24 2.43, Si28 2.43, Ge11 2.53", "As159": "H174 1.51, H173 1.65, C160 2.04, Ge11 2.44", "H173": "As159 1.65"}, "loewdin_charges_e": {"Ge11": -0.01, "Ge12": -0.2, "As159": 0.37, "H173": 0.06, "mean of all atoms": 0.04}, "gap_eV": {"r²SCAN+rVV10": 1.75, "HSE06-D3(BJ)": 2.12}, "dipole_e_Å": 0.82}, {"state": "the path's end", "is": "a minimum", "energy_eV": -2.15, "lengths_Å": {"As159–Ge11": 2.44, "H173–Ge12": 1.54, "As159–H173": 3.33}, "stiff_vibrations_per_cm": [2056, 2135], "bonded_neighbours_Å": {"Ge11": "Si23 2.40, Si27 2.41, As159 2.44, Ge12 2.49", "Ge12": "H173 1.54, Si24 2.38, Si28 2.38, Ge11 2.49", "As159": "H174 1.52, C160 2.01, Ge11 2.44", "H173": "Ge12 1.54"}, "loewdin_charges_e": {"Ge11": 0.0, "Ge12": 0.05, "As159": 0.18, "H173": -0.02, "mean of all atoms": 0.04}, "gap_eV": {"r²SCAN+rVV10": 1.99, "HSE06-D3(BJ)": 2.44}, "dipole_e_Å": 0.37}]}, "structures": {"about": "Positions in Å of the reacting groups and the atoms that hold them, with the vacuum along +z. The slab is periodic in its plane, so two bonded atoms may be printed a cell apart. The minima and saddles are r²SCAN+rVV10's.", "the path's start": "Ge11 8.65 7.69 14.85; Ge12 11.14 7.69 15.37; Si23 7.80 5.72 13.76; Si24 11.43 5.83 13.79; Si27 7.80 9.66 13.77; Si28 11.43 9.55 13.80; As159 8.12 7.64 17.28; C160 6.37 7.57 18.22; C161 5.65 8.86 17.87; H162 4.65 8.86 18.33; H163 6.18 9.73 18.26; H164 5.52 8.99 16.80; C165 5.66 6.33 17.69; H166 4.66 6.27 18.13; H167 5.54 6.36 16.61; H168 6.20 5.42 17.95; C169 6.63 7.46 19.72; H170 5.67 7.42 20.24; H171 7.18 6.55 19.97; H172 7.18 8.32 20.10; H173 8.87 6.49 17.87; H174 8.84 8.77 17.95", "the saddle": "Ge11 8.51 7.70 14.84; Ge12 11.00 7.68 15.26; Si23 7.78 5.71 13.76; Si24 11.42 5.79 13.79; Si27 7.78 9.68 13.74; Si28 11.43 9.58 13.81; As159 8.46 7.72 17.28; C160 6.77 7.47 18.40; C161 5.93 8.71 18.11; H162 4.97 8.61 18.62; H163 6.41 9.62 18.48; H164 5.73 8.83 17.05; C165 6.10 6.21 17.90; H166 5.16 6.06 18.44; H167 5.86 6.26 16.83; H168 6.72 5.32 18.07; C169 7.17 7.38 19.86; H170 6.26 7.27 20.47; H171 7.80 6.51 20.05; H172 7.69 8.27 20.20; H173 10.06 7.31 17.16; H174 8.75 9.18 17.54", "the path's end": "Ge11 8.41 7.68 15.08; Ge12 10.90 7.69 14.98; Si23 7.80 5.75 13.80; Si24 11.44 5.73 13.75; Si27 7.79 9.63 13.80; Si28 11.44 9.65 13.74; As159 8.33 7.46 17.51; C160 6.43 7.79 18.07; C161 5.83 9.02 17.41; H162 4.80 9.17 17.76; H163 6.40 9.92 17.65; H164 5.80 8.93 16.32; C165 5.67 6.52 17.71; H166 4.63 6.59 18.06; H167 5.64 6.35 16.63; H168 6.12 5.64 18.18; C169 6.48 7.98 19.58; H170 5.46 8.09 19.97; H171 6.92 7.11 20.08; H172 7.04 8.87 19.86; H173 11.47 7.69 16.41; H174 8.81 8.90 17.68"}, "run_times": ["relaxations with the learned potential PET-MAD and D3(BJ) (158 atoms): 49 s on 8 vCPUs (AMD EPYC).", "search for the step's paths with the learned potential PET-MAD and D3(BJ) (174 atoms): 4,913 s on 16 vCPUs (AMD EPYC).", "r²SCAN+rVV10 relaxation in our DFT code, with the learned potential PET-MAD choosing the steps, 4 runs (158 to 174 atoms): 65 to 302 s each on 16 vCPUs (AMD EPYC, Intel Xeon).", "r²SCAN+rVV10 single point in our DFT code, with a search for lower electronic states, 7 runs (158 to 174 atoms): 97 to 205 s each on 16 vCPUs (AMD EPYC, Intel Xeon).", "r²SCAN+rVV10 relaxation of a molecule in our DFT code, with the learned potential PET-MAD choosing the steps (16 atoms): 36 s on 8 vCPUs (AMD EPYC).", "r²SCAN+rVV10 single point of a molecule in our DFT code, with a search for lower electronic states (16 atoms): 24 s on 8 vCPUs (AMD EPYC).", "r²SCAN+rVV10 search for saddles and their ends in our DFT code, with the learned potential PET-MAD choosing the steps (174 atoms): 1,444 s on 16 vCPUs (Intel Xeon).", "rev-vdW-DF2 single point of a molecule in our DFT code, with a search for lower electronic states (16 atoms): 18 s on 8 vCPUs (AMD EPYC).", "RPBE single point of a molecule in our DFT code, with a search for lower electronic states (16 atoms): 15 s on 8 vCPUs (AMD EPYC).", "HSE06-D3(BJ) single point of a molecule in our DFT code, with a search for lower electronic states (16 atoms): 27 s on 8 vCPUs (AMD EPYC).", "ωB97M-V single point of a molecule in our DFT code, with a search for lower electronic states (16 atoms): 60 s on 8 vCPUs (AMD EPYC).", "rev-vdW-DF2 single point in our DFT code, with a search for lower electronic states (158 atoms): 64 s on 16 vCPUs (AMD EPYC).", "RPBE single point in our DFT code, with a search for lower electronic states (158 atoms): 59 s on 16 vCPUs (AMD EPYC).", "HSE06-D3(BJ) single point in our DFT code, with a search for lower electronic states (158 atoms): 24 s on one H200.", "ωB97M-V single point in our DFT code, with a search for lower electronic states (158 atoms): 78 s on one H200.", "rev-vdW-DF2 single points on 3 structures in our DFT code, with a search for lower electronic states (174 atoms): 309 s on 16 vCPUs (AMD EPYC).", "RPBE single points on 3 structures in our DFT code, with a search for lower electronic states (174 atoms): 247 s on 16 vCPUs (AMD EPYC).", "HSE06-D3(BJ) single points on 3 structures in our DFT code, with a search for lower electronic states (174 atoms): 74 s on one H200.", "ωB97M-V single points on 3 structures in our DFT code, with a search for lower electronic states (174 atoms): 256 s on one H200.", "r²SCAN+rVV10 force constants by finite differences in our DFT code, 4 runs (158 to 174 atoms): 391 to 1,156 s each on 16 vCPUs (AMD EPYC).", "r²SCAN+rVV10 force constants by finite differences in our DFT code (16 atoms): 74 s on 8 vCPUs (AMD EPYC)."]}